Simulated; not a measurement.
{"material": "amorphous SiO₂/largely crystalline HfO₂ with an oxide layer of 50% Yb and 50% Zr, at 3.6×10¹⁴ cations/cm²", "family": "thinner and thicker dipole layers between amorphous silica and largely crystalline hafnia", "design": {"dopant": "Zr", "codopant": "Yb", "share": 50, "cations": 4}, "added_cations_1e14_per_cm2": {"Yb": 1.81, "Zr": 1.81}, "method": "Learned potentials made this structure. NEP89 quenched the two films, and PET-MAD relaxed them, and then, with every mass set to 25 u, melted the middle of the stack at 5000 K, held it at 3200 K for 4.5 ps, cooled it to 1400 K in 9 ps and then to 100 K, and relaxed it. r²SCAN in VASP at 420 eV (PAW, Γ point, dipole correction) then relaxed it for up to 12 steps, towards 0.12 eV/Å. Atoms tagged 0 stayed where the potentials put them, and those tagged 2 moved as one body. A threshold shift is the vacuum step of a blank, which is the same stack with a layer of HfO₂, less this stack's. The learned potential is poor for open 4f shells, so it melted Lu in place of Yb, and only the DFT relaxation tells the two apart. There Yb is trivalent, with its 4f electrons held in the core, so their levels are left out of the gap. Our DFT code has no PAW file of Eu, Gd or Yb with 4f in the core, so VASP calculated these cells. The undoped ones are our DFT code's. The blank's layer has as many cations as this one. What HSE06 adds to the blank is taken from a blank with eight. No cell was tested for whether bonds still join the silica to the hafnia.", "check_against_measurements": "At this dose the method failed its check. With La, Al and Y, mean shifts from the blank were 0.165 V off, where predicting no shift gives 0.166, though the three came out in the measured order. From the stack with no layer, which wasn't the check's zero, they were 0.05 V off. The measured values were interpolated or scaled from other doses, and the other elements and quantities are unchecked at this one. No measured shift was compared for Yb. No measured shift was compared for Zr.", "limits": "There is no silicon channel, gate metal or fixed charge, and the layer was put at the interface by hand. The potentials have no explicit long-range electrostatics. PET-MAD's energies favour large dipoles more than r²SCAN's do, so it probably exaggerates differences between layers. The slab's free faces can set its gap. The melt's height is fixed by an assumed volume for each oxide, which the added thickness mostly repeats.", "note": "This is one small glass. Its step scatters from glass to glass by 0.6 to 1.2 V, depending on the layer, so only the mean of many is a prediction. A state's shares are of its weight inside VASP's PAW spheres, and another division would give other shares.", "zero_of_the_shifts": "The blank only adds HfO₂ to HfO₂, which should shift nothing, yet its vacuum step lies 0.21 ± 0.05 V from that of the stack with no layer, for an unknown cause. So the zero of these shifts is unsure by about that much, and those from the blank were mostly more negative than the measured ones. This layer's mean shift is negative from the blank and positive from the stack with no layer, so the calculation doesn't show which way it moves a threshold.", "threshold_shift_of_all_cells_V": {"mean": -0.121, "standard_error": 0.069, "cells": 128, "mean_from_the_stack_with_no_layer": 0.092}, "r2SCAN": {"vacuum_step_hafnia_less_silica_eV": -1.607, "slab_gap_eV": 4.167, "highest_filled_state_shares": {"O": 0.87, "Si": 0.0, "Hf": 0.07, "Zr": 0.0, "Yb": 0.06}, "lowest_empty_state_shares": {"O": 0.15, "Si": 0.0, "Hf": 0.85, "Zr": 0.0, "Yb": 0.0}, "threshold_shift_V": -0.639, "largest_force_left_eV_per_angstrom": 0.073, "dopants": {"Yb": {"effective_coordination_number": 5.01, "oxygen_bond_angstrom": 2.189, "share_of_its_oxygens_on_Si": 0.58, "share_of_its_oxygens_on_Hf": 0.67}, "Zr": {"effective_coordination_number": 4.3, "oxygen_bond_angstrom": 2.038, "share_of_its_oxygens_on_Si": 0.64, "share_of_its_oxygens_on_Hf": 0.45}}, "Si_O_Si_bridges": 43, "oxygens_on_one_Si": 10, "O_O_bonds": 0}, "structure_from_the_learned_potentials": {"cell_angstrom": [10.5, 10.5, 28.0], "elements": "O O O O Si Si O Si Si Si Si O O Si O O O O Si O O O Si O O O Si Si O Si Si Si Si O O O O Si O O O Si O Si O O O O Si O O O O O O Si Si O Si O O O O O Si O O O O Si O O Hf O O O O O O O O O O O O O O Hf O Hf O Hf O O Hf O O O O O Hf Hf O Hf O O O O O Hf O Hf Hf Hf O Hf O Hf O Hf O O O O O O Hf Hf Hf O Hf O O O Hf Hf Hf O O O O Hf Hf O O O O Zr Yb O O Yb O O Zr", "tags": "11100110101111110100100100100100010101110111101110000011010011101010010111211112112221122211221212112121222222211222121212121112221211212112111211111111111", "positions_angstrom": [[0.702, 1.66, 10.897], [9.833, 9.0, 12.619], [3.08, 2.31, 12.121], [1.158, 9.436, 7.445], [10.282, 9.322, 8.251], [7.739, 6.378, 12.123], [9.654, 2.406, 12.869], [3.871, 9.848, 6.759], [4.136, 2.741, 13.292], [7.702, 5.45, 6.71], [4.076, 0.122, 9.622], [3.88, 7.143, 10.774], [1.281, 6.575, 10.596], [1.993, 9.367, 13.539], [3.515, 9.461, 14.204], [0.754, 4.136, 11.217], [6.388, 6.367, 6.511], [2.861, 0.135, 10.688], [8.786, 3.986, 9.104], [4.925, 8.612, 6.589], [10.184, 4.856, 9.054], [4.45, 1.598, 9.08], [5.206, 7.167, 7.272], [7.767, 9.413, 11.055], [5.641, 7.363, 8.837], [8.546, 9.056, 5.671], [2.513, 6.898, 11.596], [4.771, 2.083, 7.567], [7.656, 3.997, 5.976], [1.004, 5.12, 9.92], [1.164, 9.407, 5.833], [3.706, 4.853, 8.167], [9.131, 0.048, 6.074], [4.791, 5.012, 9.416], [3.899, 6.18, 7.232], [8.84, 3.213, 10.543], [9.299, 10.493, 7.704], [10.235, 2.882, 11.429], [7.065, 1.306, 11.869], [7.888, 7.234, 13.539], [9.624, 7.906, 7.79], [9.215, 8.684, 11.128], [2.107, 8.224, 12.44], [6.534, 10.347, 11.505], [4.512, 1.402, 14.174], [0.422, 7.996, 5.425], [5.43, 10.116, 10.321], [5.724, 9.826, 12.848], [5.207, 6.454, 10.118], [3.931, 3.467, 7.335], [6.352, 2.299, 7.435], [4.395, 0.877, 6.524], [0.125, 0.099, 5.367], [2.744, 9.601, 5.574], [0.916, 9.219, 14.735], [2.064, 1.171, 11.613], [9.46, 7.758, 6.155], [3.414, 3.8, 14.277], [7.792, 2.586, 6.781], [8.871, 6.288, 5.935], [6.343, 6.414, 11.259], [7.542, 2.55, 14.93], [8.873, 7.075, 11.133], [8.246, 1.367, 5.792], [4.946, 10.371, 14.143], [8.867, 2.793, 7.993], [8.504, 4.429, 17.007], [2.251, 5.004, 8.866], [7.91, 5.144, 8.316], [3.408, 5.406, 14.061], [3.472, 9.816, 8.347], [10.184, 9.219, 9.896], [1.844, 2.658, 16.965], [5.623, 9.676, 18.264], [1.446, 9.523, 22.63], [3.17, 6.086, 18.89], [0.428, 6.037, 18.801], [3.245, 7.97, 17.019], [5.682, 6.038, 18.831], [6.688, 6.024, 22.632], [3.114, 9.501, 18.997], [0.672, 7.739, 16.947], [1.76, 7.772, 20.813], [9.503, 9.527, 22.58], [9.5, 6.032, 22.587], [0.147, 0.318, 16.749], [8.405, 2.6, 18.896], [5.54, 0.775, 22.201], [4.29, 4.282, 20.62], [8.132, 6.028, 21.111], [5.98, 4.429, 16.902], [4.574, 7.824, 18.549], [4.29, 0.775, 20.615], [7.016, 4.277, 20.817], [7.145, 6.005, 17.416], [7.015, 0.776, 20.816], [0.708, 4.432, 16.925], [4.246, 6.035, 22.578], [8.476, 7.657, 16.75], [4.859, 6.105, 14.099], [5.544, 4.276, 22.204], [4.306, 0.778, 18.517], [7.014, 7.776, 20.819], [4.563, 4.206, 18.449], [1.763, 0.775, 20.813], [9.542, 0.776, 20.626], [9.502, 2.526, 22.581], [6.689, 9.526, 22.633], [1.761, 4.278, 20.807], [2.878, 9.524, 21.097], [4.247, 9.527, 22.57], [9.578, 0.744, 18.448], [1.678, 9.529, 17.329], [0.298, 0.774, 22.208], [9.542, 4.278, 20.628], [5.54, 7.776, 22.205], [5.926, 7.574, 16.839], [0.298, 4.275, 22.208], [5.674, 9.777, 15.452], [0.296, 7.773, 22.211], [8.347, 9.394, 18.801], [1.444, 6.021, 22.631], [8.399, 6.102, 18.989], [1.445, 2.528, 22.624], [5.596, 2.281, 18.063], [3.208, 2.547, 18.994], [7.28, 2.78, 16.915], [2.881, 6.026, 21.099], [8.13, 9.526, 21.109], [4.248, 2.527, 22.569], [9.88, 4.252, 18.496], [6.689, 2.526, 22.628], [8.525, 9.796, 15.088], [0.404, 9.51, 18.866], [8.132, 2.526, 21.107], [9.797, 7.743, 18.506], [2.879, 2.528, 21.094], [3.191, 4.251, 17.042], [7.941, 0.818, 17.134], [9.543, 7.773, 20.627], [0.399, 2.404, 18.425], [1.91, 6.027, 17.235], [7.231, 9.425, 16.897], [4.29, 7.774, 20.617], [1.167, 2.244, 15.226], [5.491, 3.366, 12.746], [2.692, 5.672, 12.621], [7.448, 2.974, 12.969], [4.472, 7.719, 15.279], [2.915, 0.741, 17.043], [1.572, 0.337, 12.954], [10.32, 0.925, 14.563], [8.017, 4.851, 12.53], [2.587, 6.248, 15.214], [9.355, 8.24, 14.453]]}, "structure_after_r2SCAN": {"cell_angstrom": [10.5, 10.5, 28.0], "elements": "O O O O Si Si O Si Si Si Si O O Si O O O O Si O O O Si O O O Si Si O Si Si Si Si O O O O Si O O O Si O Si O O O O Si O O O O O O Si Si O Si O O O O O Si O O O O Si O O Hf O O O O O O O O O O O O O O Hf O Hf O Hf O O Hf O O O O O Hf Hf O Hf O O O O O Hf O Hf Hf Hf O Hf O Hf O Hf O O O O O O Hf Hf Hf O Hf O O O Hf Hf Hf O O O O Hf Hf O O O O Zr Yb O O Yb O O Zr", "tags": "11100110101111110100100100100100010101110111101110000011010011101010010111211112112221122211221212112121222222211222121212121112221211212112111211111111111", "positions_angstrom": [[0.671, 1.78, 10.685], [9.896, 9.025, 12.621], [3.013, 2.448, 11.863], [1.158, 9.436, 7.445], [10.282, 9.322, 8.251], [7.749, 6.446, 12.086], [9.594, 2.419, 12.742], [3.871, 9.848, 6.759], [4.117, 2.872, 12.983], [7.702, 5.45, 6.71], [4.101, 0.11, 9.593], [3.857, 7.248, 10.692], [1.223, 6.666, 10.439], [1.926, 9.503, 13.316], [3.492, 9.624, 13.837], [0.685, 4.237, 11.211], [6.388, 6.367, 6.511], [2.881, 0.156, 10.655], [8.786, 3.986, 9.104], [4.925, 8.612, 6.589], [10.193, 4.815, 9.0], [4.45, 1.598, 9.08], [5.206, 7.167, 7.272], [7.87, 9.494, 10.987], [5.641, 7.363, 8.837], [8.546, 9.056, 5.671], [2.455, 6.984, 11.437], [4.771, 2.083, 7.567], [7.656, 3.997, 5.976], [0.984, 5.16, 9.872], [1.164, 9.407, 5.833], [3.706, 4.853, 8.167], [9.131, 0.048, 6.074], [4.773, 5.036, 9.437], [3.899, 6.18, 7.232], [8.78, 3.254, 10.536], [9.299, 10.493, 7.704], [10.212, 2.946, 11.351], [6.99, 1.384, 11.617], [7.943, 7.24, 13.524], [9.624, 7.906, 7.79], [9.284, 8.719, 11.125], [2.018, 8.264, 12.328], [6.585, 10.369, 11.351], [4.536, 1.524, 13.813], [0.422, 7.996, 5.425], [5.463, 10.05, 10.215], [5.837, 9.852, 12.723], [5.191, 6.49, 10.119], [3.931, 3.467, 7.335], [6.352, 2.299, 7.435], [4.395, 0.877, 6.524], [0.125, 0.099, 5.367], [2.744, 9.601, 5.574], [1.0, 9.424, 14.645], [2.02, 1.272, 11.415], [9.46, 7.758, 6.155], [3.407, 3.86, 14.043], [7.792, 2.586, 6.781], [8.871, 6.288, 5.935], [6.328, 6.51, 11.26], [7.356, 2.576, 14.656], [8.885, 7.126, 11.093], [8.246, 1.367, 5.792], [4.927, 10.493, 13.876], [8.867, 2.793, 7.993], [8.256, 4.51, 16.648], [2.251, 5.004, 8.866], [7.91, 5.144, 8.316], [3.339, 5.456, 13.826], [3.472, 9.816, 8.347], [10.256, 9.241, 9.894], [1.593, 2.715, 16.656], [5.392, 9.744, 17.967], [1.22, 9.606, 22.236], [2.931, 6.183, 18.505], [0.21, 6.153, 18.398], [2.981, 8.073, 16.655], [5.435, 6.106, 18.473], [6.462, 6.108, 22.239], [2.876, 9.585, 18.618], [0.316, 7.782, 16.416], [1.534, 7.856, 20.419], [9.277, 9.611, 22.186], [9.274, 6.115, 22.194], [-0.003, 0.545, 16.458], [8.166, 2.706, 18.532], [5.315, 0.858, 21.808], [4.064, 4.366, 20.226], [7.906, 6.112, 20.717], [5.737, 4.481, 16.572], [4.324, 7.906, 18.186], [4.064, 0.858, 20.221], [6.79, 4.36, 20.423], [6.882, 6.066, 17.072], [6.789, 0.86, 20.423], [0.469, 4.502, 16.574], [4.02, 6.118, 22.184], [8.213, 7.698, 16.48], [4.766, 6.201, 13.892], [5.318, 4.36, 21.811], [4.083, 0.836, 18.146], [6.788, 7.86, 20.426], [4.322, 4.266, 18.08], [1.538, 0.858, 20.419], [9.317, 0.86, 20.233], [9.276, 2.61, 22.188], [6.463, 9.61, 22.239], [1.535, 4.362, 20.413], [2.652, 9.608, 20.703], [4.021, 9.611, 22.176], [9.363, 0.852, 18.1], [1.471, 9.624, 16.896], [0.072, 0.858, 21.814], [9.316, 4.362, 20.234], [5.314, 7.859, 21.812], [5.688, 7.667, 16.532], [0.072, 4.359, 21.815], [5.519, 9.937, 15.259], [0.07, 7.857, 21.817], [8.134, 9.481, 18.469], [1.219, 6.105, 22.237], [8.168, 6.157, 18.624], [1.219, 2.612, 22.23], [5.35, 2.347, 17.711], [2.969, 2.608, 18.615], [7.048, 2.852, 16.611], [2.655, 6.11, 20.706], [7.904, 9.61, 20.715], [4.022, 2.611, 22.175], [9.634, 4.361, 18.123], [6.463, 2.61, 22.235], [8.496, 9.814, 14.978], [0.175, 9.536, 18.411], [7.907, 2.61, 20.714], [9.566, 7.811, 18.136], [2.654, 2.611, 20.701], [2.93, 4.324, 16.71], [7.716, 0.904, 16.85], [9.317, 7.857, 20.233], [0.142, 2.53, 18.121], [1.681, 6.078, 16.857], [7.038, 9.508, 16.623], [4.064, 7.858, 20.223], [1.038, 2.351, 14.879], [5.441, 3.535, 12.404], [2.641, 5.698, 12.381], [7.37, 3.043, 12.721], [4.289, 7.856, 14.962], [2.703, 0.803, 16.674], [1.456, 0.448, 12.729], [10.206, 0.964, 14.29], [8.023, 4.907, 12.426], [2.449, 6.298, 14.914], [9.395, 8.219, 14.509]]}, "run_times": ["melt and quench of 2 cells with the learned potential PET-MAD, 64 runs (155 atoms): 2,494 to 3,785 s each on 4 vCPUs (AMD EPYC, Intel Xeon).", "r²SCAN relaxation in VASP, 128 runs (155 atoms): 905 to 5,719 s each on 16 vCPUs (AMD EPYC, Intel Xeon).", "HSE06 single point in VASP, 4 runs (155 atoms): 1,157 to 1,692 s each on 16 vCPUs (AMD EPYC, Intel Xeon)."]}